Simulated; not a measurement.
{"material": "amorphous H₅₀N₁₈Si₁₇C₁₅ at 1.943 g/cm³", "nominal_atomic_percent": {"C": 15.0, "H": 50.0, "N": 18.0, "Si": 17.0}, "how_its_cells_were_made": "Learned potentials (NEPs) cooled 6 melts of about 153 atoms (starting temperature 3700 to 4000 K) at 8.2 to 8.8 K/ps, at the stated density. Of several coolings of each, the amorphous one of lowest energy was annealed by the learned potential PET-MAD. The amorphous ones were 5 from NEP89 and 1 from the NEP fitted to PBEsol. VASP, in r²SCAN+rVV10 without spin, then relaxed each glass's atoms at 0 K. Springs hindered gas molecules from forming while it was hot. The density is an input. So fast a quench leaves far more dangling bonds than a real film has, and the composition may really crystallise or unmix.", "remarks": ["Some of these results are doubtful; see the notes after them."], "cell": "Number 4 of 5. One cell's values scatter about the glass's.", "atoms_in_the_cell": {"C": 23, "H": 76, "N": 28, "Si": 26}, "structure": {"method": "A learned potential's quench, last relaxed in r²SCAN+rVV10 by our DFT code.", "cubic_cell_side_angstrom": 10.803, "positions_angstrom": {"C": [[9.86, 7.61, 5.07], [9.2, 6.42, 5.74], [3.46, 1.23, 4.58], [0.1, 7.69, 8.22], [6.19, 0.34, 10.71], [6.06, 1.86, 2.63], [5.39, 9.85, 3.71], [6.07, 7.79, 6.31], [7.46, 7.67, 2.57], [9.66, 2.19, 1.56], [5.98, 1.74, 7.9], [3.38, 0.04, 9.07], [10.69, 2.48, 0.42], [7.17, 6.74, 8.9], [7.61, 4.38, 1.8], [5.43, 6.79, 5.33], [8.89, 10.23, 3.42], [9.18, 9.8, 10.74], [7.4, 6.53, 10.4], [2.3, 9.76, 9.01], [0.58, 0.01, 6.05], [8.29, 9.92, 7.29], [0.37, 1.37, 5.42]], "H": [[0.71, 1.38, 4.38], [6.1, 1.39, 0.14], [6.13, 10.16, 4.45], [9.37, 1.36, 7.75], [6.64, 10.66, 0.77], [2.75, 8.79, 8.8], [0.89, 2.32, 0.84], [1.76, 9.68, 9.95], [9.6, 0.09, 3.9], [1.58, 9.95, 8.21], [0.68, 7.92, 9.1], [3.86, 0.0, 8.08], [3.76, 2.57, 8.03], [1.63, 10.54, 6.16], [4.52, 9.63, 1.58], [0.74, 7.18, 7.51], [9.86, 10.0, 0.77], [10.07, 7.05, 8.51], [3.11, 1.73, 3.67], [0.11, 10.02, 5.48], [8.37, 9.17, 0.29], [6.79, 8.47, 5.87], [1.01, 3.81, 4.54], [8.39, 6.92, 10.68], [6.93, 0.32, 9.91], [8.38, 7.24, 2.16], [10.05, 1.38, 2.18], [9.71, 9.29, 9.95], [4.42, 1.7, 4.83], [2.42, 0.22, 1.31], [10.13, 1.65, 5.43], [0.47, 10.77, 2.55], [7.58, 5.42, 2.15], [5.49, 8.77, 3.6], [0.07, 7.77, 5.43], [10.54, 8.61, 7.76], [7.56, 7.76, 3.65], [8.11, 1.17, 4.54], [0.14, 10.79, 7.05], [4.85, 6.67, 0.25], [6.6, 7.05, 2.34], [9.93, 7.47, 3.99], [4.46, 9.85, 6.48], [9.29, 8.51, 5.26], [3.12, 2.34, 0.62], [2.04, 3.82, 1.06], [8.19, 6.29, 5.33], [5.49, 1.49, 6.95], [8.17, 9.86, 4.15], [10.56, 7.67, 0.43], [5.41, 1.27, 8.69], [9.43, 9.39, 3.01], [8.36, 10.75, 2.63], [8.65, 10.28, 8.25], [0.31, 0.25, 9.53], [6.97, 1.29, 7.93], [7.3, 8.65, 2.14], [4.47, 1.74, 0.02], [8.81, 10.44, 6.49], [5.16, 1.49, 2.13], [0.92, 2.14, 5.97], [6.04, 1.47, 3.64], [5.53, 7.07, 4.29], [7.22, 10.09, 7.22], [6.64, 9.17, 9.3], [9.06, 6.61, 6.8], [7.14, 1.09, 5.88], [7.44, 5.87, 8.29], [7.9, 7.48, 8.54], [2.77, 1.48, 5.38], [8.47, 8.86, 7.21], [5.68, 10.31, 2.77], [6.68, 7.07, 0.19], [8.79, 10.75, 10.38], [8.72, 1.82, 1.13], [6.93, 1.42, 2.14]], "N": [[9.38, 1.95, 8.58], [2.32, 7.25, 0.1], [2.18, 4.83, 1.06], [1.38, 2.5, 8.76], [7.79, 1.66, 5.36], [2.31, 4.91, 7.15], [4.04, 7.05, 7.77], [3.69, 9.43, 5.95], [6.33, 4.01, 4.48], [5.67, 9.04, 9.02], [2.48, 7.1, 5.23], [0.83, 4.8, 4.74], [4.25, 9.17, 0.72], [3.75, 6.91, 2.58], [9.13, 3.83, 4.4], [5.06, 4.51, 7.14], [7.69, 3.8, 7.12], [8.97, 4.27, 9.84], [3.62, 4.99, 9.65], [2.51, 9.36, 3.44], [10.38, 4.16, 7.19], [6.14, 3.93, 9.87], [3.7, 4.7, 4.57], [3.77, 2.46, 10.65], [4.73, 4.33, 1.79], [1.06, 7.09, 2.64], [10.43, 4.85, 1.78], [0.77, 5.02, 9.63]], "Si": [[1.04, 7.92, 1.11], [2.18, 5.63, 10.37], [7.7, 3.36, 5.32], [1.06, 4.17, 8.1], [9.06, 3.61, 8.17], [10.8, 1.68, 9.53], [1.16, 5.35, 2.5], [6.18, 3.58, 8.04], [4.63, 4.12, 10.77], [3.8, 5.38, 7.96], [7.52, 4.7, 10.7], [5.22, 4.98, 5.4], [4.79, 10.03, 10.1], [6.14, 3.7, 2.7], [3.49, 5.15, 2.83], [2.95, 1.87, 9.02], [3.86, 7.5, 0.94], [2.44, 7.62, 3.58], [9.23, 3.81, 2.56], [2.34, 5.39, 5.44], [10.46, 4.3, 0.01], [3.7, 10.19, 4.4], [10.08, 4.8, 5.55], [4.03, 7.71, 6.1], [1.64, 10.0, 2.08], [5.72, 7.6, 8.04]]}}, "density": {"method": "It's an input.", "g_per_cm3": 1.94}, "pressure": {"method": "The static pressure at that density, in r²SCAN+rVV10 by our DFT code.", "known_error": "It was within 1.5 GPa of VASP's in 19 films. It depends on the quench, and isn't a prediction of a deposited film's stress.", "gpa": 0.2}, "thermal_conductivity": {"method": "Calculated by the harmonic theory of Allen and Feldman, in r²SCAN+rVV10 without spin, by our plane-wave PAW DFT code. That relaxed the cell's atoms again at its volume, to 0.003 eV/Å, and found its force constants by perturbation theory, at 500 eV and the k-point (¼, ¼, ¼). They were interpolated to 4×4×4 wavevectors, with the long-ranged forces of the Born charges. A mode's diffusivity sums its couplings to the others by the heat flux, and we gave that sum's delta function a Gaussian's standard deviation of 1.7 meV, which is four spacings of the lower half of the modes. The modes have Bose–Einstein statistics, and the structure is frozen at every temperature. Anharmonicity, the long free paths of sound waves, any electrons' heat and a film's interfaces are left out.", "known_error": "It failed its check, and can read far too low. For 17 films of silicon nitride, silicon and carbon at room temperature, it gave a median 0.7 of the measured value, and 0.4 to 1.0 for eight in ten. It told them apart no better than one constant does. Hydrogenated silicon came out at a third of the measured value, and a bulk diamond-like carbon at under a tenth. Three carbon films read 0.8 to 1.5 at room temperature, and 0.4 to 0.9 at 100 K.", "at_300_k_w_per_m_k": 0.834, "along_x_y_and_z_at_300_k_w_per_m_k": [0.896, 0.62, 0.985], "by_temperature_w_per_m_k": {"100 K": 0.377, "150 K": 0.555, "200 K": 0.68, "250 K": 0.769, "300 K": 0.834, "400 K": 0.92, "500 K": 0.971, "600 K": 1.0}}, "dielectric_response": {"method": "Perturbation theory in r²SCAN+rVV10 by our DFT code, on a shifted 2×2×2 mesh, with the ions' part from the harmonic modes at Γ. One soft mode can dominate that part in a cell.", "known_error": "These weren't checked against measurements, and defect levels in a quenched cell's gap can inflate them. In 16 cells the electronic constant was a median 7% above that of a method in VASP, and the static one 11%.", "electronic_dielectric_constant": 3.49, "static_dielectric_constant": 5.52, "mean_born_charges_e": {"C": -0.56, "H": 0.03, "N": -2.21, "Si": 2.79}}, "notes_on_the_results": {"remarks": ["At this density 1 of the 6 melts ended with a large hole, or with no network that runs through the cell in all three directions, and is left out.", "The cells together hold free molecules, which a real film might lose: 6 C2H6, 17 CH4."]}, "run_times": ["r²SCAN+rVV10 relaxation, perturbation theory with a field and Allen–Feldman sums in our DFT code (153 atoms): 896 s on 16 vCPUs (AMD EPYC)."]}